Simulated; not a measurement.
{"formula": "Bi2TeSe2", "space_group": "R3m", "property": "Seebeck coefficient against doping and temperature", "of": {"carriers": "electrons"}, "method": {"name": "Boltzmann equation at a constant relaxation time, on r²SCAN's bands with spin–orbit coupling and without rVV10", "program": "The DFT code and BoltzTraP2 26.3.1", "known_error": "In our tests on six undoped semimetals at 300 K, it had the wrong sign in four, and missed the measured coefficients by 9 to 177 μV/K. In later tests with the DFT code on ScAs and WSi₂, whose bands overlap by over 1 eV, it had the right signs, and missed their small coefficients by up to 7 μV/K. In our tests on 18 doped crystals with gaps under 1 eV in r²SCAN, it missed 76 measured coefficients by 24 μV/K in the median, and nine in ten by under 100. Our checks add no k-points between the lines that a note describes, so a value can occasionally be off by several times what they show, above all where many bands cross near an edge, as in a supercell."}, "notes": ["The undoped values hang on the gap, and the coefficient above all on the assumption that electrons and holes have the same relaxation time.", "Each mass is that of one parabolic band with as many electrons and the same conductivity or Seebeck coefficient. Those are of the electrons alone, and count the undoped crystal's own among them.", "The values without an axis are for grains of all orientations side by side.", "While one sign of carrier conducts, the coefficient depends on how the relaxation time changes with energy, and not on its length. The second set of values has scattering in proportion to the density of states, which in doped crystals missed measurements by more, nearly always falling short, and sometimes had the wrong sign.", "Doping only moves the Fermi level in the static crystal's bands, which is crude at 10²¹ per cm³. Phonon drag and polarons are left out, and whether the crystal can be so doped or so heated isn't calculated.", "The remaining notes are on the crystal's structure and ground state.", "The ground state's two gaps alone don't show whether spin–orbit coupling has inverted the bands.", "Without spin–orbit coupling, the gap in r²SCAN+rVV10 of a compound of Pb, Bi or Po can be far wider than the real one, as it is in PbTe and Bi₂Te₃.", "With spin–orbit coupling a gap in r²SCAN+rVV10 is usually too narrow, unless the bands are inverted, so it needn't be nearer the real one than the gap without."], "caution": "Some of these results are doubtful; see the notes after them.", "values": {"net_doping_per_cm3": [1e+18, 1e+19, 1e+20, 1e+21], "seebeck_coefficient_microvolt_per_K": {"300 K": [-125, -104, -53, null], "600 K": [-21, -110, -95, null], "900 K": [-10, -46, -123, null]}, "seebeck_coefficient_with_scattering_by_density_of_states_microvolt_per_K": {"300 K": [-149, -45, -5, null], "600 K": [-97, -78, -21, null], "900 K": [-78, -74, -40, null]}, "seebeck_coefficient_by_axis_microvolt_per_K": {"a": {"300 K": [-129, -106, -55, null], "600 K": [-39, -120, -96, null], "900 K": [-34, -66, -124, null]}, "c": {"300 K": [null, -80, -29, null], "600 K": [125, -3, -78, null], "900 K": [186, 142, -113, null]}}, "conductivity_over_relaxation_time_1e18_per_ohm_m_s": {"300 K": [0.3, 1.4, 8.8, null], "600 K": [1.3, 1.8, 8.4, null], "900 K": [3.4, 3.5, 8.2, null]}, "conductivity_over_relaxation_time_by_axis_1e18_per_ohm_m_s": {"a": {"300 K": [0.4, 2.0, 13, null], "600 K": [1.8, 2.4, 12, null], "900 K": [4.5, 4.8, 12, null]}, "c": {"300 K": [0.095, 0.4, 1.3, null], "600 K": [0.43, 0.45, 1.3, null], "900 K": [1.1, 1.0, 1.4, null]}}, "undoped_seebeck_coefficient_microvolt_per_K": {"300 K": -24, "600 K": -6, "900 K": -6}, "undoped_seebeck_coefficient_with_scattering_by_density_of_states_microvolt_per_K": {"300 K": -135, "600 K": -98, "900 K": -78}, "undoped_seebeck_coefficient_by_axis_microvolt_per_K": {"a": {"300 K": -30, "600 K": -24, "900 K": -30}, "c": {"300 K": null, "600 K": 141, "900 K": 190}}, "undoped_conductivity_over_relaxation_time_1e18_per_ohm_m_s": {"300 K": 0.23, "600 K": 1.3, "900 K": 3.4}, "undoped_conductivity_over_relaxation_time_by_axis_1e18_per_ohm_m_s": {"a": {"300 K": 0.31, "600 K": 1.8, "900 K": 4.5}, "c": {"300 K": 0.078, "600 K": 0.44, "900 K": 1.1}}, "undoped_carriers_of_each_sign_per_cm3": {"300 K": 8e+17, "600 K": 6.8e+18, "900 K": 2.3e+19}, "fermi_level_above_the_conduction_band_bottom_eV": {"300 K": [-0.01, 0.08, 0.26, null], "600 K": [0.01, 0.05, 0.24, null], "900 K": [0.05, 0.07, 0.22, null]}, "conductivity_mass_in_electron_masses": {"300 K": [0.16, 0.2, 0.32, null], "600 K": [0.22, 0.23, 0.33, null], "900 K": [0.29, 0.3, 0.36, null]}, "seebeck_mass_in_electron_masses": {"300 K": [0.15, 0.18, 0.39, null], "600 K": [0.22, 0.23, 0.37, null], "900 K": [0.3, 0.31, 0.38, null]}, "highest_power_factor_over_relaxation_time_1e10_W_per_m_K2_s": {"300 K": 2.5, "600 K": 7.7, "900 K": 18}, "doping_at_that_power_factor_per_cm3": {"300 K": 1e+20, "600 K": 1e+20, "900 K": 5e+20}, "seebeck_coefficient_at_that_power_factor_microvolt_per_K": {"300 K": -53, "600 K": -94, "900 K": -81}, "with_a_coefficient_of_at_least_100_microvolt_per_K": {"highest_power_factor_over_relaxation_time_1e10_W_per_m_K2_s": {"300 K": 1.6, "600 K": 7.6, "900 K": 15}, "doping_at_that_power_factor_per_cm3": {"300 K": 1e+19, "600 K": 9e+19, "900 K": 2e+20}, "seebeck_coefficient_at_that_power_factor_microvolt_per_K": {"300 K": -101, "600 K": -101, "900 K": -101}}, "gap_of_these_bands_eV": 0.08}, "structure": {"cell": {"a": 4.223, "c": 30.063}, "sites": [["Bi", "3a", 0, 0, 0], ["Bi", "3a", 0, 0, 0.2074], ["Te", "3a", 0, 0, 0.3927], ["Se", "3a", 0, 0, 0.6028], ["Se", "3a", 0, 0, 0.8235]], "relaxed_in": "r²SCAN+rVV10", "starting_structure": "a calculated one from the Materials Project"}, "ground_state": {"method": "r²SCAN+rVV10", "program": "dft", "energy_above_hull_meV_per_atom": 1, "magnetic_order": "none"}, "notes_on_the_results": {"notes": ["The undoped crystal's own electrons and holes change the coefficient by 10 μV/K or more up to 10¹⁸ per cm³ at 300 K, up to 10¹⁹ at 600 K and up to 10²⁰ at 900 K, and the second set's often at heavier doping and lower temperature too. Those values hang on the gap, and on giving electrons and holes the same relaxation time. r²SCAN usually makes a gap too narrow. HSE06 gives these bands a gap of 0.05 eV.", "The bands have a gap of 0.08 eV, against a gap of 0.65 eV without spin–orbit coupling. A narrow gap or an overlap can change much with the method, and these results with it.", "Within 0.3 eV of their bottom, the conduction bands have minima at a point near k = (0, 0.02, 0.04) (one valley, in one spin–orbit branch). Here k is in the reciprocal axes of the conventional cell. Valleys with a barrier of under 15 meV between them count as one. Where the coupling parts the spins, a valley that is named for a point may lie beside it. Where two bands cross, the interpolation can make the crossing look like a valley.", "The sums count the calculated bands' states within 1.2 eV of the band edges, with BoltzTraP2's limit on the Fermi function's argument (fd._FD_XMAX) set to 60. For the second set, our script finds the mean squared velocity at each energy in bins of 0.005 meV, on up to eight randomly shifted k-meshes.", "BoltzTraP2 interpolated the bands from 1,522 k-points that symmetry leaves distinct, and misses further points near the edges by about 1 meV. The crystal's lattice planes lie up to 10.0 Å apart, so each k-point near a band edge was put on a line of 16 across the zone, at right angles to those planes. As a check, the sums were repeated with lines of half as many, and with a Fourier series that is smoother from one line to the next, and on a coarser mesh of the interpolated bands, each time with other random shifts. That changes the given tables of Seebeck coefficients and conductivities by 5% or less, with a coefficient's size taken as at least 86 μV/K and at most 500. Any that it changes by over 5%, or doesn't give, is null, as is an axis's coefficient wherever its conductivity is. So is any mass or power factor that rests on one, or itself changes by over 10%, or whose best doping isn't settled.", "A Seebeck coefficient is also null where the Fermi level would lie over 0.5 eV beyond the gap, which wasn't calculated.", "The highest power factor is sought among the dopings of 10¹⁷ to 10²¹ per cm³ that give the coefficient the carriers' own sign, and leave the Fermi level within 0.5 eV of the gap. At 900 K it is still rising at one of those limits. At 300, 600 and 900 K its coefficient is under 100 μV/K in size, so the carriers' own conduction of heat would leave a poor thermoelectric.", "The remaining notes are on the crystal's structure and ground state.", "Learned potentials relaxed some other structures of this formula and put them higher, and DFT didn't calculate them, so one may still be lower."]}, "run_times": {"this_property": ["r²SCAN single point, 2 runs (5 atoms): 6 s (100 k-points) and 9 s (338 k-points) on 4 vCPUs (AMD EPYC).", "r²SCAN single point with band energies, 2 runs (5 atoms, 169 k-points): 7 s (bands at 3 k-points) and 17 s (bands at 88 k-points) on 4 vCPUs (AMD EPYC).", "r²SCAN+SOC single point with band energies, 3 runs (5 atoms, 121 k-points): from 14 s (bands at 42 k-points) to 44 s (bands at 177 k-points) on 16 vCPUs (Intel Xeon), summing to 99 s.", "r²SCAN+SOC single point with band energies (5 atoms, 121 k-points, bands at 29 k-points): 50 s on 4 vCPUs (Intel Xeon).", "r²SCAN+SOC single point with band energies, 5 runs (5 atoms, 121 k-points): from 4.8 min (bands at 242 k-points) to 6.2 min (bands at 243 k-points) on 4 vCPUs (Intel Xeon), summing to 28 min.", "BoltzTraP2, band interpolation and Boltzmann transport, 4 runs (5 atoms, 10 bands): from 48 s to 1.7 min (both of those: 1,522 irreducible k-points) on 4 vCPUs (AMD EPYC), summing to 5.1 min.", "BoltzTraP2, band interpolation and search for valleys (5 atoms, 10 bands, 315 irreducible k-points): 13 s on 4 vCPUs (AMD EPYC).", "Together these used 2.7 vCPU-hours."]}}